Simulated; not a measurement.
{"formula": "KNaNp2Br8", "space_group": "P-1", "property": "relaxed structure and formation energy", "method": {"name": "r²SCAN+U (U = 1 eV on Np)", "program": "dft", "known_error": "On 18 oxides and halides of Np and Pu in our tests, each left out of the fit of its elements' energies, it missed measured formation enthalpies by 0.04 eV per atom on average, but, partly against estimated enthalpies, it put some halides 0.05 to 0.27 too low."}, "notes": ["The values with spin–orbit coupling rest on a further run, with no atom moved and the spins started along c. All the others leave it out.", "The hull is built from a list of measured and predicted phases of these elements, in the same method. Most of those were relaxed by a learned potential and then loosely by DFT, which in a few left the potential's cell as it was.", "The energies of the metals with a U, and of O₂, F₂ and Cl₂, each have a shift that is fitted to measured formation enthalpies.", "In our tests on halides, partly against estimated enthalpies, the method favoured trivalent Np too much, by up to 0.25 eV per atom, which bears on the energy above the hull.", "A label such as Br1 counts that element's sites, in the structure's order.", "The formation energy is relative to bcc K, bcc Na, Np's fitted energy and solid Br₂.", "Our list of phases has no other structure of this formula, so none was compared.", "The moments on neptunium are the spins alone, without the orbital moment, which opposes the spin and is usually as large or larger. The real moments on neptunium, and their order, may be quite different, or they may vanish.", "Neptunium has no stable isotope, so this crystal is radioactive.", "The formation energy isn't corrected for spin–orbit coupling.", "In our tests on NpO₂ and PuO₂, the gap in r²SCAN+U was 0.9 to 1.4 eV too narrow (against the measured gaps in McCleskey et al., J. Appl. Phys. 113, 013515, 2013).", "With spin–orbit coupling a gap in r²SCAN+U is usually too narrow, so it needn't be nearer the real one than the gap without.", "r²SCAN+U can choose the wrong magnetic order, or give one to a crystal that really has none."], "caution": "Some of these results are doubtful; see the notes after them.", "structure": {"cell": {"a": 6.866, "b": 7.215, "c": 8.987, "alpha": 90.63, "beta": 90.87, "gamma": 92.98}, "sites": [["K", "1a", 0, 0, 0], ["Na", "1b", 0, 0, 0.5], ["Np", "2i", 0.4998, 0.4997, 0.2549], ["Br", "2i", 0.2507, 0.1714, 0.2735], ["Br", "2i", 0.2533, 0.1692, 0.7355], ["Br", "2i", 0.2693, 0.6503, 0.4988], ["Br", "2i", 0.2752, 0.6378, 0.9986]], "relaxed_in": "r²SCAN+U (U = 1 eV on Np)", "before_relaxation": {"source": "a calculated one from the Alexandria database", "space_group": "P-1", "cell": {"a": 7.009, "b": 7.338, "c": 8.943, "alpha": 90.62, "beta": 90.86, "gamma": 94.03}, "sites": [["K", "1a", 0, 0, 0], ["Na", "1b", 0, 0, 0.5], ["Np", "2i", 0.4998, 0.4999, 0.2545], ["Br", "2i", 0.2507, 0.1778, 0.2731], ["Br", "2i", 0.2531, 0.1755, 0.7363], ["Br", "2i", 0.2794, 0.6469, 0.499], ["Br", "2i", 0.2848, 0.6379, 0.9987]]}}, "values": {"formation_energy_eV_per_atom": -1.907, "energy_above_hull_meV_per_atom": 57, "band_gap_eV": 2.59, "gap_is_direct": true, "least_direct_gap_eV": 2.59, "density_g_per_cm3": 4.39, "volume_Å3_per_atom": 37.04, "magnetic_order": "ferromagnetic", "kind_of_order_is_decided_in_this_method": false, "net_moment_μB_per_formula_unit": 8.0, "band_gap_with_spin_orbit_eV": 2.37, "dimensions_of_bonding": 3, "is_polar": false, "nearest_neighbours_Å": {"Np–Br": 2.86, "Na–Br": 2.93, "K–Br": 3.18}, "neighbours": {"K": "6 Br (4 at 3.18 and 2 at 3.30 Å) [KBr₆ octahedron, angles 81 to 99°]", "Na": "6 Br (4 at 2.93 and 2 at 3.20 Å) [NaBr₆ octahedron]", "Np": "6 Br (2 at 2.86, 2 at 2.95 and 2 at 2.96 Å) [NpBr₆ octahedron, angles 79 to 99°]", "Br1 and Br2": "1 Np at 2.86 Å, 1 Na at 2.93 Å and 1 K at 3.18 Å", "Br3": "2 Np at 2.95 Å and 1 Na at 3.20 Å", "Br4": "2 Np at 2.96 Å (101° apart) and 1 K at 3.30 Å"}, "lowest_mixture_of_other_formulas": [{"formula": "NpBr3", "space_group": "P6_3/m", "share_of_atoms": 0.5, "formation_energy_eV_per_atom": -1.975, "structure_is_from": "the Materials Project"}, {"formula": "K2NpBr5", "space_group": "Pnma", "share_of_atoms": 0.333, "formation_energy_eV_per_atom": -2.023, "structure_is_by_analogy": true}, {"formula": "NaBr", "space_group": "Fm-3m", "share_of_atoms": 0.167, "formation_energy_eV_per_atom": -1.807, "structure_is_from": "the Materials Project"}], "energy_above_that_mixture_meV_per_atom": 57}, "notes_on_the_results": {"notes": ["DFT reaches this structure both by itself and after a learned potential has taken the relaxation's first steps. No distortion of lower symmetry was looked for, except any that an order of spins or orbitals brings, so the crystal may be unstable against one.", "Through its 6 Br, Na shares corners with 8 Np. Through its 6 Br, Np shares edges with 2 Np, and corners with 4 Na. That count leaves out K.", "The magnetic order is undecided, since the lowest states are too close to rank with confidence.", "The gap depends on the order: in r²SCAN+U and on the same k-points, another state, with opposed spins and no net moment, has a gap that is 0.06 eV wider.", "Occupations of the f shells' natural orbitals, out of 1 for each spin, with U = 1 eV on Np: Np, majority 1.00 × 3, 0.99, 0.04 × 2, 0.01 and minority 0.04 × 2, 0.03, 0.01 × 3, 0.00. These 5f orbitals are found without spin–orbit coupling, which would mix them, so the real states are combinations of them.", "The electrons with a U may settle in several states, and this is the lowest that a search found in this cell. An order of f orbitals can distort a crystal far more here than it really does.", "The band gap is direct, at Γ. Both edges of the gap belong to the majority spin."]}, "run_times": {"relaxation_and_ground_state": ["The learned potential PET-OMat, first guess at the structure, which DFT may not use (12 atoms): 11 s on 4 vCPUs (AMD EPYC).", "r²SCAN+U single point, 13 runs (12 atoms, spin-polarised): from 25 s (12 k-points, light settings) to 4.6 min (24 k-points) on 4 vCPUs, summing to 15 min.", "r²SCAN+U single point, 15 runs (24 atoms, spin-polarised): from 12 s (8 k-points, light settings) to 12 min (48 k-points) on 16 vCPUs (Intel Xeon), summing to 19 min.", "r²SCAN+U search for the lowest filling of the orbitals, 3 runs (12 atoms, 8 k-points, spin-polarised, light settings): 52 s to 2.7 min each on 4 vCPUs, summing to 5.8 min.", "r²SCAN+U relaxation, 5 runs (spin-polarised): from 43 s (12 atoms, 18 k-points, 5 steps) to 8.1 min (12 atoms, 24 k-points, 15 steps) on 16 vCPUs (Intel Xeon), summing to 24 min.", "r²SCAN+U relaxation (24 atoms, 48 k-points, spin-polarised, 2 steps): 8.5 min on 32 vCPUs (Intel Xeon).", "r²SCAN+U single point with band energies, 3 runs (12 atoms, spin-polarised): from 27 s (18 k-points, bands at 15 k-points) to 95 s (96 k-points, bands at 107 k-points) on 16 vCPUs (Intel Xeon), summing to 3.1 min.", "r²SCAN+U+SOC single point with band energies, 2 runs (12 atoms, 18 k-points): 6.0 min (bands at 15 k-points) and 9.6 min (with a search for the band edges over many further k-points) on 16 vCPUs (Intel Xeon).", "Together these used 22 vCPU-hours."]}}